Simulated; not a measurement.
{"formula": "TlGaSnSe3", "space_group": "Cmcm", "property": "optical response and colour of a metal", "method": {"name": "r²SCAN+rVV10", "program": "dft", "known_error": "In our tests on 21 metals, its reflectance near 633 nm missed the measured one by 4 percentage points in the median, but by 19 to 28 in copper, TiN and AuAl₂, and in an earlier test by 38 in VN."}, "notes": ["The spectrum is that of independent particles, without local fields or spin–orbit coupling. The free electrons' damping isn't calculated, but taken as 0.1 eV. The transitions between bands are smeared by 0.1 eV, and their lifetimes, which would smooth peaks and dips, are left out.", "A reflectance is a flat surface's at normal incidence, and the colour is that of its mirror reflection in daylight. They and ε are means over polarisations. The film is free-standing and has that mean ε, and the sunlight is AM1.5G. The sphere is far smaller than the wavelength, and a value for a range is a mean over photon energy."], "caution": "Some of these results are doubtful; see the notes after them.", "values": {"unscreened_plasma_energy_of_free_electrons_eV": null, "polarisation_of_plasmon_and_onset": "none, as they are those of the mean ε", "lowest_plasmon_eV": null, "interband_onset_eV": 0.53, "reflectance_percent": {"450 nm": 38, "550 nm": 39, "633 nm": 37, "650 nm": 37}, "permittivity_at_633_nm": {"ε1": 14, "ε2": 7.3}, "interband_ε2": {"0.5 eV": 0.61, "0.75 eV": 3.8, "1 eV": 5.5, "1.25 eV": 4.8, "1.5 eV": 4.0, "2 eV": 7.5, "3 eV": 12, "5 eV": 8.2}, "colour_CIELAB": {"L*": 69, "a*": -2, "b*": 0, "C*": 2}, "sunlight_absorbed_by_an_opaque_piece_percent": 63, "daylight_through_a_10_nm_film_percent": 37, "width_of_hyperbolic_range_eV": 0.0, "absorption_of_a_small_sphere_in_water_um2_per_um3": {"400 to 700 nm": 7.3, "700 to 1350 nm": 2.3}, "mean_interband_ε2_from_800_to_2500_nm": 4.2}, "structure": {"cell": {"a": 4.1, "b": 14.319, "c": 11.402}, "sites": [["Tl", "4c", 0, 0.2558, 0.25], ["Ga", "4c", 0, 0.548, 0.25], ["Sn", "4a", 0, 0, 0], ["Se", "4c", 0, 0.9427, 0.25], ["Se", "8f", 0, 0.3614, 0.5753]], "relaxed_in": "r²SCAN+rVV10", "starting_structure": "a calculated one from the Open Quantum Materials Database"}, "ground_state": {"method": "r²SCAN+rVV10", "program": "dft", "energy_above_hull_meV_per_atom": 76, "magnetic_order": "none"}, "notes_on_the_results": {"notes": ["In this method it is a semimetal, whose few free carriers depend on how the Fermi level is smeared. Their plasma energy comes out about 0.1 eV (0.1 along a, 0.1 along b and 0.2 along c), which is too rough to count as a value, and the plasmon gets none either.", "Up to 8 eV, the mean ε₂ of the transitions between bands has local peaks of 5.8 at 1.1 eV and 15 at 3.7 eV. It first reaches 1 at 0.53 eV.", "At 633 nm, by axis, ε is 17 + 13i along a, 14 + 2.1i along b and 13 + 6.3i along c. Depending on the polarisation, it reflects 44% along a, 33% along b and 35% along c, a contrast of 11 points.", "The absorption of a small sphere of it in water has no strong, clear peak between 0.5 and 5 eV, but rises to 63 μm² per μm³ by 5 eV. The sphere's plasmon needs ε₁ near −3.5 and a small ε₂.", "From 4.27 eV to 4.52 eV, ε₁ is negative for one polarisation and positive for another. But to count as hyperbolic it has to be larger in size than ε₂ in both, and no such range is 0.05 eV wide. Within that stretch it comes nearest at 4.41 eV, where ε is −0.78 + 12i along a, 0.87 + 12i along b and −0.97 + 12i along c.", "The remaining notes are on the crystal's structure and ground state.", "The ground state's bands, in r²SCAN+rVV10, touch or overlap only slightly, and that functional can close a real gap."]}, "run_times": {"this_property": ["r²SCAN+rVV10 single point with independent-particle optics (12 atoms, 120 k-points, 60-point k-mesh for the optics, 180 bands, k·p interpolation between the k-points): 2.5 min on 4 vCPUs (Intel Xeon)."]}}